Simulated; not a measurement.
{"formula": "TlPu2S6", "space_group": "Immm", "property": "relaxed structure and formation energy", "method": {"name": "r²SCAN", "program": "dft", "known_error": "On compounds of Pa to Cm in our tests, with or without rVV10, it missed over 50 measured formation enthalpies by 0.07 to 0.08 eV per atom and 147 volumes by 2.2% on average."}, "notes": ["A learned potential took the relaxation's first steps, and DFT finished it. No distortion of lower symmetry was looked for, except any that an order of spins or orbitals brings, so the crystal may be unstable against one.", "The values with spin–orbit coupling rest on a further run, with no atom moved and the spins started along c. All the others leave it out. With Pa to Cm we haven't tested the coupling's effect on the formation energy against measurement, and it can differ much between functionals and between programs.", "The hull is built from a list of measured and predicted phases of these elements, in the same method. Most of those were relaxed by a learned potential and then loosely by DFT, which in a few left the potential's cell as it was.", "In our tests the cohesive energies of Th to Cm missed by up to 1 eV per atom.", "Without spin–orbit coupling, which lowers free atoms of Tl, Pb, Bi and Po, the cohesive energy is too high.", "The density takes Pu's mass number as 244.", "The states at the Fermi level are averaged over about 0.1 eV.", "A label such as S1 counts that element's sites, in the structure's order.", "Our list of phases has no other structure of this formula, so none was compared.", "A partly filled 5f shell has several states in r²SCAN, and a calculation can end in one that is up to 0.1 eV per atom above the lowest, with another gap and another ranking of the magnetic orders.", "The moments on plutonium are the spins alone, without the orbital moment, which opposes the spin and is usually as large or larger. The real moments on plutonium, and their order, may be quite different, or they may vanish. With five 5f electrons plutonium's real moment is about 1 μB at most, and with six it is zero, so a larger spin here doesn't mean a larger real moment.", "Plutonium has no stable isotope, so this crystal is radioactive.", "r²SCAN puts the filled 5f levels of plutonium too high and the empty ones too low, which can close a gap, and then makes its magnetic order unreliable.", "r²SCAN can give a metal moments that are too large, or that the real one lacks, and can choose the wrong order."], "caution": "Some of these results are doubtful; see the notes after them.", "values": {"formation_energy_eV_per_atom": -1.36, "energy_above_hull_meV_per_atom": 0, "cohesive_energy_eV_per_atom": 4.28, "band_gap_eV": 0.0, "states_at_fermi_level_per_eV_per_atom": 0.37, "unenhanced_sommerfeld_coefficient_mJ_per_K2_per_mol_of_atoms": 0.88, "density_g_per_cm3": 6.55, "volume_Å3_per_atom": 24.93, "magnetic_order": "ferromagnetic", "kind_of_order_is_decided_in_this_method": false, "net_moment_μB_per_formula_unit": 9.0, "formation_energy_with_spin_orbit_eV_per_atom": -1.342, "band_gap_with_spin_orbit_eV": 0.0, "states_at_fermi_level_with_spin_orbit_per_eV_per_atom": 0.39, "dimensions_of_bonding": 3, "is_polar": false, "nearest_neighbours_Å": {"S–S": 2.07, "Pu–S": 2.77, "Tl–S": 3.35}, "neighbours": {"Tl": "8 S at 3.35 Å [TlS₈ cube]", "Pu": "8 S (2 at 2.77, 2 at 2.82 and 4 at 2.84 Å)", "S1": "4 Pu (2 at 2.77 and 2 at 2.82 Å)", "S2": "1 S at 2.07 Å, 2 Pu at 2.84 Å and 2 Tl at 3.35 Å"}, "lowest_mixture_of_other_formulas": [{"formula": "PuS3", "space_group": "P2_1/m", "share_of_atoms": 0.694, "formation_energy_eV_per_atom": -1.395, "structure_is_by_analogy": true}, {"formula": "Tl4PuS4", "space_group": "C2/m", "share_of_atoms": 0.25, "formation_energy_eV_per_atom": -0.956, "structure_is_from": "Alexandria"}, {"formula": "Pu3S5", "space_group": "Pnma", "share_of_atoms": 0.056, "formation_energy_eV_per_atom": -2.052, "structure_is_by_analogy": true}], "energy_above_that_mixture_meV_per_atom": -38}, "structure": {"cell": {"a": 4.046, "b": 5.457, "c": 20.328}, "sites": [["Tl", "2a", 0, 0, 0], ["Pu", "4j", 0.5, 0, 0.3141], ["S", "4i", 0, 0, 0.2209], ["S", "8l", 0, 0.1895, 0.3981]], "relaxed_in": "r²SCAN", "before_relaxation": {"source": "a guess, made by putting other elements into another crystal's structure, and relaxing or resizing it with learned potentials", "space_group": "Immm", "cell": {"a": 3.991, "b": 5.408, "c": 20.621}, "sites": [["Tl", "2a", 0, 0, 0], ["Pu", "4j", 0.5, 0, 0.3138], ["S", "4i", 0, 0, 0.2213], ["S", "8l", 0, 0.1904, 0.3981]]}}, "notes_on_the_results": {"notes": ["Another state ties with parallel spins, which are shown by convention.", "Through its 8 S, Tl shares faces with 2 Tl, edges with 4 Pu, and corners with 8 Pu. Through its 8 S, Pu shares faces with 2 Pu, edges with 2 Tl and 4 Pu, and corners with 4 Tl and 2 Pu.", "The formation energy is relative to hcp Tl, distorted δ-Pu (not its usual form, antiferromagnetic in r²SCAN, unlike the real metal) and orthorhombic S₈.", "The relaxed crystal is itself among the listed phases, one built by analogy with a form of TlU₂Se₆.", "The magnetic order is undecided, since the lowest states are too close to rank with confidence."]}, "run_times": {"relaxation_and_ground_state": ["The learned potential PET-OMat, first guess at the structure, which DFT may not use (9 atoms): 9 s on 4 vCPUs (AMD EPYC).", "r²SCAN single point, 6 runs (9 atoms, spin-polarised): from 27 s (48 k-points) to 69 s (160 k-points, light settings) on 4 vCPUs (Intel Xeon), summing to 5.0 min.", "r²SCAN single point, 10 runs (spin-polarised, light settings): from 17 s (18 atoms, 80 k-points) to 4.2 min (18 atoms, 120 k-points) on 16 vCPUs (Intel Xeon), summing to 10 min.", "r²SCAN relaxation, 6 runs (spin-polarised): from 37 s (9 atoms, 400 k-points, 2 steps) to 4.6 min (18 atoms, 108 k-points, 9 steps) on 16 vCPUs (Intel Xeon), summing to 13 min.", "r²SCAN single point with band energies, 2 runs (9 atoms, 480 k-points, spin-polarised): 34 s (bands at 6 k-points) and 55 s (bands at 176 k-points) on 16 vCPUs (Intel Xeon).", "r²SCAN single point with density of states (9 atoms, 144 k-points, 1,152-point k-mesh for the density of states, spin-polarised): 39 s on 16 vCPUs (Intel Xeon).", "r²SCAN+SOC single point with density of states (9 atoms, 144 k-points, 1,152-point k-mesh for the density of states): 4.2 min on 16 vCPUs (Intel Xeon).", "Together these used 8.2 vCPU-hours."]}}